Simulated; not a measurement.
{"formula": "Ca2Pt3AgZn4", "space_group": "P-4m2", "property": "electric field gradients and quadrupole couplings", "method": {"name": "r²SCAN", "program": "dft", "known_error": "These runs use's own PAW data, which differ from the ground state's."}, "notes": ["The gradients are for atoms at rest. Vzz is the tensor's principal value of largest size. A coupling is the size of eQVzz/h, for the isotope's tabulated quadrupole moment Q (Stone, IAEA, INDC(NDS)-0833, 2021). A site's number counts its element's sites in the structure's order.", "Spin–orbit coupling is left out, which can move the gradients at and beside Pt. In our tests it moved some heavy elements' by next to nothing, and Bi's in Bi₂Se₃ by over half.", "At Ca, Ag, Zn1, Zn2 and Zn3, a coarser mesh of k-points may change the gradient by up to a quarter, or by 0.04 × 10²¹ V/m² where it is small."], "caution": "Some of these results are doubtful; see the notes after them.", "structure": {"cell": {"a": 4.106, "c": 11.069}, "sites": [["Ca", "2g", 0, 0.5, 0.2586], ["Pt", "1a", 0, 0, 0], ["Pt", "2g", 0, 0.5, 0.638], ["Ag", "1b", 0.5, 0.5, 0], ["Zn", "1c", 0.5, 0.5, 0.5], ["Zn", "1d", 0, 0, 0.5], ["Zn", "2g", 0, 0.5, 0.8608]], "relaxed_in": "r²SCAN", "starting_structure": "a calculated one from the Alexandria database"}, "values": {"sites": {"Ca": {"Vzz_1e21_V_per_m2": 1.99, "asymmetry": 0.2, "isotope": "43Ca", "quadrupole_coupling_size_MHz": 1.96, "highest_NQR_line_MHz": 0.418}, "Pt1": {"Vzz_1e21_V_per_m2": 6.46, "asymmetry": 0.0, "Vzz_axis": "along c"}, "Pt2": {"Vzz_1e21_V_per_m2": -16.1, "asymmetry": 0.03, "Vzz_axis": "along c (towards a neighbouring Zn)"}, "Ag": {"Vzz_1e21_V_per_m2": 10.1, "asymmetry": 0.0}, "Zn1": {"Vzz_1e21_V_per_m2": 0.43, "asymmetry": 0.0, "isotope": "67Zn", "quadrupole_coupling_size_MHz": 1.26, "highest_NQR_line_MHz": 0.379}, "Zn2": {"Vzz_1e21_V_per_m2": 0.14, "asymmetry": 0.0, "isotope": "67Zn", "quadrupole_coupling_size_MHz": 0.423, "highest_NQR_line_MHz": 0.127}, "Zn3": {"Vzz_1e21_V_per_m2": -6.76, "asymmetry": 0.91, "isotope": "67Zn", "quadrupole_coupling_size_MHz": 19.9, "highest_NQR_line_MHz": 5.36}}}, "ground_state": {"method": "r²SCAN", "program": "dft", "energy_above_hull_meV_per_atom": 47, "magnetic_order": "none"}, "notes_on_the_results": {"notes": ["By Löwdin's projections in the DFT code, Pt1's d orbitals hold 9.34 electrons, and dxy + dx²−y² − (dxz + dyz)/2 − dz² is −0.03, with z along the axis of Vzz; Pt2's d orbitals hold 9.36 electrons, and dxy + dx²−y² − (dxz + dyz)/2 − dz² is +0.03, with z along the axis of Vzz. These counts move charge from anions to cations, so they compare only between sites with like neighbours, and to about 0.03 electron. A positive imbalance makes Vzz more positive, but uneven p orbitals, which aren't counted, often outweigh it.", "The gradient at Pt1 and Pt2 is what is left of large parts that cancel.", "We haven't compared a gradient at Pt1 and Pt2 with measurement, so the known error doesn't cover it.", "Where the asymmetry is near 1, Vzz's sign and axis say little."]}, "run_times": {"this_property": ["r²SCAN single point with electric field gradients (10 atoms, 2,000 k-points): 90 s on 4 vCPUs (Intel Xeon).", "r²SCAN single point with electric field gradients on a coarser k-mesh as a check (10 atoms, 968 k-points): 1.7 min on 4 vCPUs (Intel Xeon).", "r²SCAN single point (10 atoms, 432 k-points): 41 s on 4 vCPUs (AMD EPYC).", "Together these used 15 vCPU-minutes."]}}